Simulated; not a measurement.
{"formula": "Y5TiN6", "space_group": "C2/m", "property": "vacancy", "of": {"defect": "N vacancy", "site": ["N", "8j", 0.2358, 0.3434, 0.7376], "charge": 0}, "method": {"name": "r²SCAN supercell, relaxed in a fixed cell", "program": "dft", "known_error": "In 25 pure metals the vacancy's energy was 0.3 eV from the measured one on average and up to 1.1 eV off; no alloy or metallic compound was checked, and of magnetic compounds only two oxides, whose O vacancies were 0.3 and 0.9 eV too high."}, "notes": ["It is in a supercell of 60 atoms that repeats every 9.6 Å.", "In the compound the chemical potential of N is at most its element's, and wherever it is lower, the vacancy costs less by as much.", "An element's sites are numbered in the order in which the structure lists them."], "structure": {"cell": {"a": 5.856, "b": 10.136, "c": 5.849, "beta": 109.52}, "sites": [["Y", "2a", 0, 0, 0], ["Y", "4g", 0, 0.3352, 0], ["Y", "4h", 0, 0.1668, 0.5], ["Ti", "2d", 0, 0.5, 0.5], ["N", "4i", 0.2657, 0, 0.7388], ["N", "8j", 0.2358, 0.3434, 0.7376]], "relaxed_in": "r²SCAN", "starting_structure": "a guess, made by putting other elements into a known structure and scaling its cell"}, "values": {"formation_energy_with_its_atom_put_in_its_element_eV": 3.82, "the_same_with_no_atom_moved_eV": 4.43, "element_as": "N₂ molecules", "change_of_net_moment_muB": 0.0}, "ground_state": {"method": "r²SCAN", "program": "dft", "energy_above_hull_meV_per_atom": 83, "magnetic_order": "none"}, "notes_on_the_results": {"notes": ["Of the sites that DFT relaxed, the cheapest is N2.", "Relaxing moves the nearest atoms: 1 Ti by 0.22 Å outwards; 5 Y by 0.07 Å outwards on average.", "A learned potential (PET-OMat) gave DFT its first guesses, and found no other low minimum by pushing the atoms around this vacancy. Also relaxed: N1, 0.14 eV higher (its largest move is Ti's 0.22 Å).", "The remaining notes are on the crystal's structure and ground state.", "The ground state's Fermi level lies about 1.1 eV above a gap of about 0.3 eV, with 1 electron between them for every 12 atoms."]}, "run_times": {"this_property": ["The learned potential PET-OMat, relaxations of a supercell with a vacancy (59 atoms, 2 defect positions): 32 s on 16 vCPUs (AMD EPYC).", "r²SCAN relaxation in a fixed cell, 3 runs (24 k-points): from 71 s (59 atoms, 5 steps) to 90 s (60 atoms, 6 steps) on 16 vCPUs (Intel Xeon), summing to 4.1 min.", "r²SCAN single point, 10 runs: from 27 s (59 atoms, 24 k-points) to 4.2 min (59 atoms, 180 k-points) on 16 vCPUs (Intel Xeon), summing to 20 min.", "r²SCAN single point (12 atoms, 120 k-points): 15 s on 4 vCPUs (Intel Xeon).", "Together these used 6.7 vCPU-hours.", "Its runs, timed or not, include those on the perfect crystal, but not any shared ones behind its element's energy."]}}